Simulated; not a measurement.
{"formula": "Na2Tl2Se3", "space_group": "C2/m", "property": "band gap", "method": {"name": "HSE06, without phonons or spin–orbit coupling, but for the values that name the coupling", "program": "dft", "known_error": "In our tests on 27 semiconductors to which it gave under 1 eV, HSE06 missed the measured gap by 0.2 eV on average."}, "notes": ["HSE06's band edges were sought on its k-mesh, at points where the ground state's bands lie at or near their edges, and where its own levels pointed to a narrower gap. So a place that symmetry doesn't fix is usually taken from those bands, and is only rough.", "The change that spin–orbit coupling makes to the gap is from HSE06 made self-consistent with it.", "Coordinates of k are in the reciprocal axes of the conventional cell."], "values": {"band_gap_eV": 0.75, "gap_type": "indirect", "valence_top_at": "near k = (1, 0.2, 0)", "conduction_bottom_at": "near k = (0.67, 0, −0.38)", "least_direct_gap_eV": 0.97, "least_direct_gap_at": "near k = (0.43, 0, 0.14)", "band_gap_with_spin_orbit_eV": 0.74, "least_direct_gap_with_spin_orbit_eV": 0.95}, "structure": {"cell": {"a": 14.38, "b": 4.198, "c": 7.338, "beta": 105.79}, "sites": [["Na", "4i", 0.3791, 0, 0.1065], ["Tl", "4i", 0.1495, 0, 0.3296], ["Se", "2a", 0, 0, 0], ["Se", "4i", 0.2199, 0, 0.7273]], "relaxed_in": "r²SCAN+rVV10", "starting_structure": "a calculated one from the Alexandria database"}, "ground_state": {"method": "r²SCAN+rVV10", "program": "dft", "energy_above_hull_meV_per_atom": 72, "band_gap_eV": 0.55, "band_gap_with_spin_orbit_eV": 0.54, "magnetic_order": "none"}, "notes_on_the_results": {"notes": ["The remaining notes are on the crystal's structure and ground state.", "Another structure of this formula, one built by analogy with a form of Na₂Ga₂Se₃, in space group C2/m too but with its atoms arranged differently, lies 23 meV per atom below the crystal."]}, "run_times": {"this_property": ["HSE06 single point with band energies, 2 runs (7 atoms): 9 s (16 k-points, bands at 3 k-points) and 19 s (80 k-points, bands at 8 k-points) on 16 vCPUs.", "HSE06+SOC single point with band energies (7 atoms, 16 k-points, bands at 3 k-points): 85 s on 16 vCPUs (Intel Xeon).", "Together these used 30 vCPU-minutes."]}}